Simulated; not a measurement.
{"what": "Modifying a surface, as before an etch: added HCl, on bare α-MoO₃(010)", "coverage": "2 HCl molecules in the cell, which is 1.5 per nm², or 2/9 for each (1×1) cell of the unreconstructed face", "series": "The coverage changes, through 1, 2, 4, 7, 9 and 14 in the cell.", "method": "Plane-wave PAW DFT in our DFT code, with a smooth cutoff centred on 570 eV, a Γ-centred 2×2 mesh, a dipole correction, and Gaussian smearing of 0.02 eV, extrapolated to zero. Slabs and gases were relaxed in r²SCAN+rVV10. RPBE, rev-vdW-DF2 and HSE06 are single points on the r²SCAN+rVV10 structures and lattice, and of those only rev-vdW-DF2 has dispersion. The cell keeps the untreated lattice, so a modified layer can be strained. Energies have no zero-point, thermal or spin–orbit terms, and none is a barrier. Each slab's energy had a search for lower electronic states, spin-polarised ones included (a lighter one in HSE06). Each gas is the lowest of a few shapes, in each functional's own lowest spin, which needn't be the measured ground state.", "starting_surface": "Mo₁₈O₅₄, over 129.2 Å². The slab was cut from the bulk crystal, with one double layer of octahedra, of which the lower Mo and two in three of their O are held. The face's indices are those of the setting Pbnm. The slab is one sheet, which is too thin for a step that removes Mo.", "search": "Basin hopping with short anneals, on the learned potentials PET-MAD-XS and PET-MAD-S (1.6), which have no spin, tried 3,648 structures, with the added atoms on the surface, in its bonds and beneath it. The lowest structures with other added elements were also tried here, first on a learned potential. The surface's own atoms could move, but none was added or lost. A structure didn't count if a molecule had come off (but for a hydride that hydrogen bonds hold), if two like added atoms had bonded, if one lay among the held atoms, or if it stood over 6 Å above the starting top. DFT calculated 16 of them and relaxed 15, with PET-MAD-S choosing the optimiser's steps. The lowest in this cell needn't be the real surface's form, nor one that it can reach.", "known_errors": "This surface's values haven't been checked against measurements. On elemental metals, r²SCAN+rVV10 overbound 14 measured adatoms by a mean 12% of their bonds (0.41 eV), and RPBE erred by 5%. Against nine measured enthalpies of reactions among main-group gases, the bare electronic energies were off by a mean 2% (0.16 eV) in r²SCAN+rVV10, 8% in RPBE, 5% in rev-vdW-DF2 and 2% in HSE06. Against four of tungsten's fluorides, which also lack spin–orbit coupling, r²SCAN+rVV10 overbound by a mean 7% (0.9 eV). Removal energies haven't been checked against measurements, and aren't etch rates. They can jump by several eV between coverages, with how well the hole heals. Of about 1,600 whose remaining atoms another calculation also reached, a fifth were over 10% lower with the rest in its lowest known form. RPBE's removal energies can be far below the others'. In one test each on Si, TiN and HfO₂, relaxing the slabs in RPBE at its own volume raised them by 1, 5 and 19% (up to 0.65 eV), which closed under a fifth of that difference. A second search, twice as hard and from another seed, ended over 0.05 eV a cell above or below the first in 3 of 78 plain overlayers, and in 33 of 76 rebuilt layers. Those 33 differed by a median 3% of the mean reaction energy (0.04 eV), and four by over 10%. On the same structures and one k-point, VASP differed from our DFT code by a mean 0.7% in both 173 reaction energies (0.01 eV) and 100 removal energies (0.03 eV).", "lowest_structure_in_r²SCAN+rVV10": "The added atoms lie on the surface, and break none of its back bonds. Still whole: 2 of the 2 HCl.", "reaction_energies_eV (negative is downhill)": [{"reaction": "HCl(g) → HCl(surface, split or whole)", "mean_from_the_starting_surface": {"r²SCAN+rVV10": -0.23, "RPBE": 0.12, "rev-vdW-DF2": -0.18, "HSE06": -0.01}, "methods_on_its_sign": "they disagree, though the two with dispersion agree", "mean_from_1_to_2_in_the_cell": {"r²SCAN+rVV10": -0.26, "RPBE": 0.11, "rev-vdW-DF2": -0.21, "HSE06": -0.04}}], "taking_off_an_atom": {"about": "The energy to take one atom of the surface into the gas, alone or with ligands from within 5 Å. PET-MAD-S ranked up to 12 unlike atoms that have enough within that reach, mostly with only their own and the nearest others, and DFT relaxed what the easiest of those left behind. That had no further search, so each value is an upper bound on its reaction's energy in this cell. A lone atom was taken from a modified site. Bonds and moves are net changes, since a like atom can drop into the hole. Only these products were tried.", "from_this_surface": [{"leaves_as": "H₂O(g)", "its_unpaired_electrons_in_r²SCAN+rVV10": 0, "energy_eV": {"r²SCAN+rVV10": 1.05, "RPBE": 1.24, "rev-vdW-DF2": 0.99, "HSE06": 1.17}, "methods_on_the_sign": "they agree", "bonds_cut": {"Mo–O": 1, "Cl–H": 2}, "net_bonds_gained_by_the_rest": {"Mo–Cl": 3}, "its_ligands": "It had none of its 2 ligands, and took 2 from other atoms.", "atoms_tried": 5, "largest_move_of_the_rest_Å": 2.7}]}, "the_modified_layer": {"about": "All in r²SCAN+rVV10, as means over each group. For the surface's own atoms, two numbers are the values before and after the modification. Bonds are judged by distance. A back bond joins two of the starting surface's atoms, other than H and terminal groups, and counts as broken once it's 25% longer or another atom has gone into it. ICOHP (more negative for a stronger covalent bond, and not a bond energy) and the bond order ICOBI come from our DFT code's own, still provisional projection, and compare only between bonds of the same elements. Bader's charges are left out where their basins are in doubt. Löwdin's depend on the projection, and show only trends.", "added_atoms": [{"atoms": "2 Cl, bonded to 1 H", "height_over_those_Å": 0.09, "Bader_charge_e": -0.31, "Löwdin_charge_e": -0.18, "Cl–H": {"length_Å": 1.287, "ICOHP_eV": -7.81, "ICOBI": 0.89}}, {"atoms": "2 H, bonded to 1 Cl", "height_over_those_Å": -0.09, "Bader_charge_e": 0.33, "Löwdin_charge_e": 0.27, "H–Cl": {"length_Å": 1.287, "ICOHP_eV": -7.81, "ICOBI": 0.89}}], "lowest_and_highest_added_atom_over_the_starting_top_Å": [1.6, 1.92], "mean_distance_to_the_nearest_like_added_atom_Å": {"Cl": 3.7, "H": 3.09}, "broken_back_bonds_in_the_cell": 0, "held_by_hydrogen_bonds_alone": {"HCl": 2}}, "levels_eV": {"about": "The edges are the highest filled and lowest empty levels on the mesh, from the vacuum over the top face. The whole slab's are often states of its untreated back, so the upper half's take only levels with a third or more of their weight above about the starting slab's middle, and can jump by 1 eV or more as a level crosses that share. They are a thin slab's, which may be surface states, and aren't the bulk's ionisation energy or electron affinity.", "edges": {"r²SCAN+rVV10": {"before": {"whole_slab": [-8.9, -6.58], "upper_half": [-8.9, -6.58]}, "after": {"whole_slab": [-8.35, -6.57], "upper_half": [-8.35, -6.57]}}, "HSE06": {"before": {"whole_slab": [-9.62, -6.35], "upper_half": [-9.62, -6.35]}, "after": {"whole_slab": [-9.04, -6.35], "upper_half": [-9.04, -6.35]}}}, "rise_of_the_vacuum_level_over_the_held_atoms'_potential": {"r²SCAN+rVV10": 0.0, "RPBE": 0.0, "rev-vdW-DF2": -0.01, "HSE06": 0.01}}, "other_structures": {"others_that_r²SCAN+rVV10_relaxed_to_within_0.01_to_0.2_eV_a_cell": 0, "some_with_other_sites_or_bonds (which needn't be the next lowest)": [{"r²SCAN+rVV10_energy_above_this_one_eV_a_cell": 0.41, "added_atoms": "2 Cl bonded to 1 Mo; 2 H bonded to 1 O. Broken bonds of the surface's own: 4."}, {"r²SCAN+rVV10_energy_above_this_one_eV_a_cell": 0.66, "added_atoms": "2 Cl bonded to 1 Mo; 2 H bonded to 1 O. Broken bonds of the surface's own: 0."}]}, "structure": {"about": "Relaxed in r²SCAN+rVV10, in Cartesian Å, and without its 36 deepest atoms.", "cell": [[11.036, 0.0, 0.0], [0.0, 11.71, 0.0], [0.0, 0.0, 26.0]], "added": ["Cl 10.09 9.93 10.14", "H 1.46 9.73 9.95", "H 9.56 8.80 9.84", "Cl 2.74 9.88 9.82"], "others": ["O 0.86 0.22 8.24", "O 4.66 0.17 8.23", "O 4.66 7.89 8.22", "O 8.23 0.16 8.22", "O 4.59 4.03 8.22", "O 8.27 4.04 8.22", "O 0.84 7.85 8.22", "O 8.31 7.90 8.22", "O 0.91 4.03 8.21", "Mo 0.91 0.30 6.58", "Mo 4.60 0.29 6.58", "Mo 4.60 8.09 6.57", "Mo 0.91 8.09 6.57", "Mo 8.26 0.30 6.56", "Mo 4.59 4.19 6.56", "Mo 8.27 4.19 6.56", "Mo 0.91 4.19 6.55", "Mo 8.28 8.09 6.55", "O 0.91 9.83 6.41", "O 4.60 9.83 6.38", "O 8.27 9.83 6.36", "O 4.59 5.93 6.33", "O 8.27 5.93 6.33", "O 4.59 2.03 6.33", "O 8.27 2.03 6.33", "O 0.91 5.92 6.31", "O 0.92 2.03 6.30", "O 2.75 11.70 6.07", "O 2.75 7.80 6.06", "O 10.11 11.70 6.03", "O 6.43 3.90 6.03", "O 2.75 3.90 6.02", "O 10.11 3.90 6.02", "O 6.44 7.80 6.02", "O 6.43 11.70 6.01", "O 10.11 7.80 6.01"]}, "run_times": ["r²SCAN+rVV10 relaxation of the starting surface in our DFT code, with other functionals' single points (72 atoms): 564 s on 16 vCPUs (AMD EPYC).", "r²SCAN+rVV10 relaxations of a gas in our DFT code, with other functionals' single points, 2 runs (2 to 3 atoms): 291 to 800 s each on 8 vCPUs (AMD EPYC).", "relaxations with the treatment undone, on the learned potential PET-MAD-S (1.6): 23 s on 16 vCPUs (Intel Xeon 6975P-C).", "HSE06 single points in our DFT code, from r²SCAN+rVV10's states (72 atoms): 723 s on 32 vCPUs (AMD EPYC 9755).", "basin hopping on the learned potentials PET-MAD-XS and PET-MAD-S (1.6), 2 runs (76 atoms): 873 to 969 s each on 16 vCPUs (AMD EPYC).", "r²SCAN+rVV10 relaxations of a coverage's candidates in our DFT code, with other functionals' single points, 2 runs (76 atoms): 623 to 7,458 s each on 16 vCPUs (AMD EPYC 9755, Intel Xeon).", "relaxations with a learned potential, and not DFT, 2 runs (76 atoms): 2 s each on one shared H100.", "a look for atoms to remove, on the learned potential PET-MAD-S (1.6): 37 s on 16 vCPUs (Intel Xeon Platinum 8488C).", "r²SCAN+rVV10 relaxations of the surfaces that products leave behind, in our DFT code, with other functionals' single points (73 atoms): 1,722 s on 16 vCPUs (AMD EPYC 9755).", "HSE06 single points in our DFT code, from r²SCAN+rVV10's states (76 atoms): 55 s on one H100."]}